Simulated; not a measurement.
{"step": "Co(CH3NC(CH3)NCH2)(Me-amd)* → Co(Me-amd)* + CH3NC(CH3)NCH2*", "abbreviations": {"Me-amd": "N,N'-dimethylacetamidinate, C4H9N2"}, "face": "CoSi₂(110)", "about": "Part of a network of reactions for the thermal atomic layer deposition of CoSi2 on itself. The slab was cut from the crystal at rev-vdW-DF2's lattice (a = 5.349 Å), and is 7.6 Å thick, with its lowest 60% of atoms held and Co and Si outermost. In rev-vdW-DF2 its surface energy is 16% above that of the lowest face that was tried, (111), at chemical potentials midway between those of the film's equilibria with its two neighbouring solids. In rev-vdW-DF2's tests of this slab with Cl, CO and an adatom, a finer k-mesh than the energies' moved an energy of adsorption by up to 0.03 eV (1.8%), a wider cell (where the site was the same) by 0.02 eV (1.3%), and more held layers by 0.03 eV (1.8%), where the percentages are of those energies' mean size.", "method": "Plane-wave PAW DFT in our DFT code. rev-vdW-DF2 made the structures and vibrations, from starts that learned potentials proposed, and r²SCAN+rVV10, optB88-vdW and RPBE are single points on those structures. optB88-vdW is close kin to rev-vdW-DF2, so their agreement shows little, and RPBE has no dispersion, so it binds large fragments too weakly. A star marks what is adsorbed. Each fragment is alone in its cell on a clean face, where a film that grows is crowded and rough. Energies are electronic, with no zero-point energy unless they say so. The slab is Co40Si80, with its lowest 72 atoms held, in a cell of 1.62 nm² by 25 Å, with a dipole correction. Its k-mesh is 2×2 shifted for structures and 2×2 shifted for energies, which are extrapolated from a Gaussian smearing of 0.2 eV. Each energy had a search for lower electronic states. rev-vdW-DF2's also tested for a magnet, and the other methods have spin only where it found one. Wavenumbers are with the slab held still, so by the reduced mass the stretch of a bond to one of its atoms is too low, by up to about half where that atom is much the lighter. Reactants and products are each at their lowest found, and apart, from runs that aren't among those timed here. Atoms count as bonded within 1.22 times the sum of their covalent radii plus 0.1 Å, and hollows of different stacking aren't told apart.", "search": "The learned potential PET-MAD began 32 scans, and refined the lowest, which it also tried at 24 other places. Another learned potential climbed from 32 copies of the lowest tops. DFT tried 2 of the lowest paths, and a lower one may exist. Moves between sites and conformers are taken to be faster than the step. One calculator jumped between all these structures, which is the likely cause of any warning on its trajectory's energy.", "known_errors": ["Against 15 barriers of small molecules on Ru, Rh, Ir and NiAl, derived from measurements (three are those of functionals that match molecular beams, one of them RPBE), the mean absolute error was 0.41 eV (46% of the mean size) in rev-vdW-DF2, 0.50 (55%) in r²SCAN+rVV10, 0.35 (39%) in optB88-vdW and 0.16 (18%) in RPBE. On average rev-vdW-DF2 put the 7 from the gas 0.56 eV (77%) too low, the 5 splittings on the surface 0.29 eV (31%) too low and the 3 recombinations 0.28 eV (22%) too high. In rev-vdW-DF2, 29 differences between them of over 0.2 eV (0.87 on average) were 58% off, and 86% had the right sign. So rev-vdW-DF2 missed our pass mark (0.2 eV and 25%, with differences under 50% off and 85% right in sign). RPBE met it. Trends between faces are barely tested. No measured case had a halogen, a precursor or a large ligand, or was on Mo or a silicide.", "In all 26 whole reactions that were checked against tabulated enthalpies (of metal halides, carbonyls and RuO₄), all four methods put the way from the gaseous precursor to the film too far uphill, by a mean 1.6 to 1.9 eV a molecule (47% to 57% of the mean size). Their spread doesn't show this error, and how it's shared among the steps is unknown.", "A random 162 steps were searched again on PET-MAD alone, about three times as hard and from another seed. In rev-vdW-DF2 its top was over 0.1 eV lower (about 14% of a typical barrier) in 24, and that much higher in 11. Only 10 of the lower ones were converged saddles that lead to the products, and those were at most 0.5 eV lower.", "As a test of the program alone, VASP made r²SCAN+rVV10 single points on the same structures for 1099 steps of smaller fragments without spin. Its barriers differed from our DFT code's by a mean 0.004 eV (0.6% of their mean size), and by at most 0.03."], "outcome": "The top is a saddle that was converged on DFT's forces, with a negative curvature along its mode. DFT relaxations from its two sides gave the structures before and after it. Those could stop at 0.05 eV/Å, so either may be a shelf and no true minimum.", "top_above_the_reactants_eV": {"rev-vdW-DF2": 0.65, "r²SCAN+rVV10": 0.49, "optB88-vdW": 0.58, "RPBE": 0.59, "range": "0.16 eV, 28% of their mean size (0.16 eV without RPBE)"}, "reaction_energy_eV": {"rev-vdW-DF2": -2.24, "r²SCAN+rVV10": -2.3, "optB88-vdW": -2.13, "RPBE": -2.39, "range": "0.26 eV, 11% of their mean size (0.17 eV without RPBE)", "signs": "agree"}, "rates": {"about": "By transition-state theory, at kT/h over the highest in free energy of the top and the two sides, with no tunnelling, diffusion or count of equivalent paths. Where two fragments meet, a constant is per site, and is to be multiplied by both coverages. The adsorbate's atoms vibrate harmonically on a rigid slab, with imaginary modes and those under 50 cm⁻¹ raised to that, which understates the entropy of what is loosely bound.", "°C": [200, 300, 400], "forward": {"rev-vdW-DF2_zero_point_change_to_the_top_eV": -0.08, "rev-vdW-DF2_prefactor_over_the_top_at_300_°C_per_s": "3.3e+14", "log10_rate_constant_per_s": {"rev-vdW-DF2": [8.4, 9.6, 10.4], "r²SCAN+rVV10": [10.1, 11.0, 11.6], "optB88-vdW": [9.2, 10.2, 10.9], "RPBE": [9.0, 10.1, 10.8], "range": [1.7, 1.4, 1.2], "range_without_RPBE": [1.7, 1.4, 1.2]}}, "backward": {"rev-vdW-DF2_zero_point_change_to_the_top_eV": -0.09, "rev-vdW-DF2_prefactor_over_the_top_at_300_°C_per_s": "4.1e+13", "log10_rate_constant_per_s": {"rev-vdW-DF2": [-16.2, -11.0, -7.2], "r²SCAN+rVV10": [-15.2, -10.1, -6.5], "optB88-vdW": [-14.3, -9.4, -5.9], "RPBE": [-17.2, -11.8, -7.9], "range": [2.9, 2.4, 2.0], "range_without_RPBE": [1.9, 1.6, 1.3]}}}, "in_rev-vdW-DF2": {"apart": {"Co(CH3NC(CH3)NCH2)(Me-amd)*": "Co to 2 Co and 2 Si; N to 1 Co (×2); N to 1 Si (×2)", "Co(Me-amd)*": "Co to 4 Co and 6 Si; N to 1 Si", "CH3NC(CH3)NCH2*": "C to 1 Si; N to 1 Si; N to 1 Co"}, "along_the_path": {"before": {"eV_against_the_top_on_the_structures_mesh": -0.19, "parting_Co1–N5_Å": 2.09, "bonded": "Co to 1 Co and 2 Si; C to 1 Si; N to 1 Si; N to 1 Co"}, "top": {"eV_against_the_top_on_the_structures_mesh": 0.0, "parting_Co1–N5_Å": 2.33, "bonded": "Co to 2 Si; C to 1 Si; N to 1 Si; N to 1 Co"}, "after": {"eV_against_the_top_on_the_structures_mesh": -0.32, "parting_Co1–N5_Å": 3.1, "bonded": "Co to 1 Co and 2 Si; C to 1 Si; N to 1 Si; N to 1 Co"}}, "at_the_top": {"bonds_to_the_slab_Å": {"Co1–Si(s)": [2.26, 2.34], "C2–Si(s)": [1.94], "N5–Si(s)": [1.85], "N11–Co(s)": [1.97]}, "own_bonds_Å": {"C2–N5": 1.46, "Co1–C6": 2.34, "N5–C6": 1.38, "C6–C7": 1.5, "C6–N11": 1.33, "N11–C12": 1.46, "Co1–N20": 1.94, "C16–N20": 1.45, "N20–C21": 1.34, "C21–C22": 1.5, "Co1–N26": 2.06, "C21–N26": 1.33, "N26–C27": 1.45}, "bader_charge_e": -1.27, "bader_charges_e": {"Co1": 0.42, "C2": -0.28, "N5": -1.38, "C6": 0.88, "C7": 0.03, "N11": -1.08, "C12": 0.32, "C16": 0.35, "N20": -1.1, "C21": 1.01, "C22": 0.01, "N26": -1.12, "C27": 0.34}, "work_function_eV": {"clean": 5.1, "with_it": 3.79}, "d_band_centre_of_the_bonded_atoms_when_clean_eV": -1.15, "moment_of_the_cell_μB": 1.03, "largest_move_of_a_slab_atom_Å": 0.21, "wavenumbers_cm-1": "37i 50 57 63 73 96 99 107 112 121 136 142 158 165 174 183 197 210 236 251 259 265 302 333 339 351 372 495 528 530 541 560 564 641 737 784 823 924 952 996 1000 1019 1043 1065 1069 1070 1101 1121 1124 1127 1142 1163 1167 1318 1341 1347 1364 1375 1383 1395 1410 1412 1415 1420 1422 1425 1429 1431 1441 1445 1471 1474 1508 2864 2873 2898 2908 2911 2926 2930 2942 2945 2946 2967 3007 3008 3012 3042 3047 3068", "structure_Å": "Co1 0.00 0.00 1.56; C2 2.48 1.97 1.70; H3 2.73 1.22 2.46; H4 2.93 2.95 1.97; N5 1.04 2.08 1.49; C6 0.11 2.13 2.52; C7 0.51 2.24 3.95; H8 -0.02 1.50 4.56; H9 1.59 2.08 4.07; H10 0.26 3.24 4.33; N11 -1.16 2.20 2.11; C12 -2.20 2.29 3.13; H13 -2.23 1.37 3.73; H14 -2.03 3.15 3.80; H15 -3.17 2.43 2.63; C16 -2.31 -1.53 3.09; H17 -2.61 -1.58 4.15; H18 -2.35 -2.56 2.67; H19 -3.06 -0.93 2.55; N20 -1.01 -0.91 2.94; C21 0.09 -1.42 3.51; C22 0.09 -2.59 4.44; H23 0.06 -3.52 3.85; H24 0.98 -2.61 5.07; H25 -0.80 -2.59 5.08; N26 1.17 -0.80 3.05; C27 2.50 -1.32 3.27; H28 3.16 -1.00 2.44; H29 2.94 -0.92 4.20; H30 2.55 -2.42 3.30; Si(s) -1.53 -0.17 -0.09; Si(s) 0.73 -1.62 0.03; Si(s) 3.11 1.39 -0.05; Si(s) 0.63 2.96 -0.08; Co(s) -1.54 2.16 0.18"}}, "notes": ["Whatever has over nine atoms other than H is in a wider cell than the rest. Each energy is taken against its own cell's clean slab."], "run_times": ["a search for a fragment's poses with the learned potential PET-MAD (150 atoms): 2,483 s on 16 vCPUs (Intel Xeon).", "a search for a step's saddles with the learned potential PET-MAD (150 atoms): 3,235 s on 16 vCPUs (AMD EPYC).", "rev-vdW-DF2 search for a saddle and its ends in our DFT code, with the learned potential PET-MAD choosing the steps (150 atoms): 7,647 s on 16 vCPUs (Intel Xeon).", "rev-vdW-DF2 relaxation of a slab in our DFT code (120 atoms): 55 s on 16 vCPUs (AMD EPYC).", "rev-vdW-DF2 single point on a slab in our DFT code, with a search for lower electronic states, 3 runs (120 to 150 atoms): 35 to 497 s each on 16 vCPUs (AMD EPYC).", "r²SCAN+rVV10 single point on a slab in our DFT code, with a search for lower electronic states, 2 runs (120 to 150 atoms): 339 to 923 s each on 16 vCPUs (Intel Xeon).", "optB88-vdW single point on a slab in our DFT code, with a search for lower electronic states, 2 runs (120 to 150 atoms): 44 to 681 s each on 16 vCPUs (AMD EPYC, Intel Xeon).", "RPBE single point on a slab in our DFT code, with a search for lower electronic states, 2 runs (120 to 150 atoms): 92 to 326 s each on 16 vCPUs (AMD EPYC, Intel Xeon).", "searches for saddles and their ends with a learned potential, and not DFT (150 atoms): 19 s on one shared H100.", "rev-vdW-DF2 force constants of an adsorbate by finite differences in our DFT code, 5 runs (150 atoms): 1,225 to 5,499 s each on 16 vCPUs (AMD EPYC, Intel Xeon)."]}